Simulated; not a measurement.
{"formula": "Rb2SrMnF6", "space_group": "Fm-3m", "property": "band gap", "method": {"name": "HSE06, without phonons or spin–orbit coupling", "program": "dft"}, "notes": ["The least direct gap is taken within one spin.", "Excitations within a partly filled d shell can absorb light far below this gap.", "The remaining notes are on the crystal's structure and ground state.", "r²SCAN+U can choose the wrong magnetic order, or give one to a crystal that really has none."], "caution": "The crystal's structure or ground state is in some doubt; see the notes after the results.", "values": {"band_gap_eV": 4.64, "gap_type": "indirect", "valence_top_at": "L", "conduction_bottom_at": "Γ", "least_direct_gap_eV": 4.86, "least_direct_gap_at": "Γ", "sizes_of_the_largest_moments_within_atomic_spheres_μB": {"Mn": 4.27}}, "structure": {"cell": {"a": 8.943}, "sites": [["Rb", "8c", 0.25, 0.25, 0.25], ["Sr", "4a", 0, 0, 0], ["Mn", "4b", 0.5, 0.5, 0.5], ["F", "24e", 0.2639, 0, 0]], "relaxed_in": "r²SCAN+U (U = 1.7 eV on Mn)", "starting_structure": "a calculated one from the Alexandria database"}, "ground_state": {"method": "r²SCAN+U", "program": "dft", "energy_above_hull_meV_per_atom": 43, "band_gap_eV": 3.63, "magnetic_order": "ferromagnetic", "kind_of_order_is_decided_in_this_method": false}, "notes_on_the_results": {"notes": ["Both edges belong to the majority spin.", "The remaining notes are on the crystal's structure and ground state.", "The magnetic order is undecided, since the lowest states are too close to rank with confidence.", "The gap depends on the order: in r²SCAN+U and on the same k-points, another state, with opposed spins and no net moment, has a gap that is 0.21 eV wider."], "on_the_method": {"known_error": "We have no test on such salts of divalent manganese, and in our tests on ten ionic halides without moments, to which it gave 4 to 6 eV, HSE06 was 1.1 to 2.6 eV narrower than the measured band gap."}}, "run_times": {"this_property": ["HSE06 single point with band energies (10 atoms, 3×3×3 k-mesh, bands at 4 k-points, spin-polarised): 14 s on 16 vCPUs (Intel Xeon)."]}}